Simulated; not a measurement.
{"material": "Fd-3m ZnGa₂O₄(111) on R-3c InF₃(01-12)", "family": "junctions of semiconductors and insulators", "design": {"substrate": "InF3", "film": "ZnGa2O4", "fit": 1}, "method": "One abrupt interface between two stoichiometric slabs in vacuum, at 0 K, with the film strained to the substrate. Indices are on the axes of each space group's standard setting. Each crystal was relaxed beforehand in r²SCAN+rVV10 in VASP. The learned potential PET-MAD ranked its faces and endings, and with D3 chose the arrangement, and but for magnetic metals and some other magnets set the film's thinning and inner displacements and each slab's far face, which DFT holds as they are. r²SCAN+rVV10 in our DFT code (PAW, 480 eV, dipole correction) relaxed up to 6 Å on each side of the interface, and the same atoms of each slab alone, for up to three pairs of endings. The values are those of the pair with the highest work of separation less the cost of its two cuts, which is the potential's less what the bare slabs gain in DFT. Band edges are those of the unstrained bulk crystals in HSE06, plus any spin–orbit shift from r²SCAN in VASP, lined up by the atoms' potentials in each slab's middle, and followed to the interface along any field there.", "check_against_measurements": {"summary": "The valence offsets were compared with published measurements on 103 pairs, whatever face was measured, and the conduction offsets on 40, many of them derived from measured gaps. They were 0.91 and 0.93 eV off (root mean square). Half of the valence offsets were within 0.38 eV, but 19 missed by over 1 eV, and the worst by 3.9 eV. Sorted afterwards, those with a face that is said to be made neutral by a partly filled plane, or with a warning of a field, did no better than predicting no change, and those with a gap of over 6 eV were about 1.2 eV off. The work and the dipole are unchecked. About a fifth of the library was added after this comparison: most of its magnets, ordered alloys and semimetals, every crystal of over 24 atoms, and those with Pr, Nd or a noble gas.", "properties": {"valence offset": {"bar": "missed, with a mean error in a change of 0.92 eV, against a bar of 0.35 and 1.76 for predicting no change", "least_change_taken_as_resolved": "0.95 eV"}, "conduction offset": {"bar": "missed, with a mean error in a change of 0.70 eV, against a bar of 0.35 and 1.42 for predicting no change", "least_change_taken_as_resolved": "0.95 eV"}}}, "known_limit": "Our DFT code often warns that a k-mesh, which is shifted off Γ, lacks the crystal's symmetry. For 107 bulk crystals with that warning, the HSE06 gaps were within 0.1 eV of VASP's. Its effect on the slabs is untested.", "warnings": ["Nothing tests how far the two crystals would react in time, or whether this interface could be grown. Other faces, endings or oxygen contents can give very different values."], "caution": "Some of these results are doubtful; see the notes after them.", "substrate": {"formula": "InF3", "space_group": "R-3c", "lattice_lengths_A": [5.083, 5.083, 14.821], "face": "(01-12)", "cells_in_the_ending": 1, "outer_planes_before_relaxing": "F, F₂ at 1.3 Å, In₂ at 1.9 Å, F₂ at 2.5 Å (the cut goes through a plane of F₂, and leaves it partly filled, with F)", "on_the_relaxed_bare_face": "each element's outermost atom lies at a depth of 0.0 Å for F and 1.3 Å for In", "hse06_gap_eV": 6.44, "r2scan_rvv10_gap_without_spin_orbit_coupling_eV": 5.04, "spin_orbit_coupling_included": true, "bare_ionisation_energy_eV": 10.73, "bare_electron_affinity_eV": 4.3}, "film": {"formula": "ZnGa2O4", "space_group": "Fd-3m", "lattice_lengths_A": [8.322, 8.322, 8.322], "face": "(111)", "cells_in_the_ending": 2, "outer_planes_before_relaxing": "Ga, Zn₂ at 0.6 Å, O₈ at 1.3 Å, Ga₆ at 2.4 Å", "on_the_relaxed_bare_face": "each element's outermost atom lies at a depth of 0.0 Å for Ga, 0.7 Å for Zn and 0.9 Å for O", "note": "The lattice lengths are the unstrained crystal's, and the bare levels the strained film's.", "hse06_gap_eV": 4.42, "r2scan_rvv10_gap_without_spin_orbit_coupling_eV": 3.2, "spin_orbit_coupling_included": true, "bare_ionisation_energy_eV": 6.41, "bare_electron_affinity_eV": 1.99}, "fit": "2 cells of ZnGa₂O₄(111) on 2 of InF₃(01-12), with [1-10] along [01-1-1], in 58.4 Å² and 192 atoms; the film is strained by −0.3% and −2.4% in the plane and +0.9% along its normal", "values": {"valence_offset_eV": 4.01, "conduction_offset_eV": 1.99, "work_of_separation_J_per_m2": 1.7, "shortest_distance_across_A": 1.89, "interface_dipole_eV": -0.31, "alignment": "staggered (type II), with the lower conduction edge in InF₃ and the higher valence edge in ZnGa₂O₄"}, "standard_errors": {}, "definitions": {"valence_offset_eV": "The film's valence edge less the substrate's.", "conduction_offset_eV": "The film's conduction edge less the substrate's.", "work_of_separation_J_per_m2": "The energy to part the interface into two relaxed slabs, with the film still strained.", "shortest_distance_across_A": "The shortest distance between an atom of the substrate and one of the film.", "interface_dipole_eV": "How far joining raises the film's levels against the substrate's, from where a common vacuum level puts them."}, "search": ["the learned potential PET-MAD, with D3's dispersion, relaxed 32 placings, and has a work of separation of 0.90 J/m² for this one", "InF₃ ends, before relaxing and in one cell of its face, in F, F₂ at 1.3 Å, In₂ at 1.9 Å, F₂ at 2.5 Å (the cut goes through a plane of F₂, and leaves it partly filled, with F)", "ZnGa₂O₄(111) is made neutral by a partly filled outer plane, and ends, before relaxing and in 2 cells of its face, in Ga, Zn₂ at 0.6 Å, O₈ at 1.3 Å, Ga₆ at 2.4 Å"], "other_endings": [], "bonding": "shortest distance across 1.89 Å (Ga–F, the film's atom first); contacts within 1.17 times their covalent radii and 0.7 Å of both atoms' shortest: Ga–F 3.4 per nm² at 1.89–1.93 Å, Zn–F 1.7 per nm² at 2.07 Å, O–In 5.1 per nm² at 2.13–2.18 Å", "structure": {"cell_A": [[0.0, 5.746, 0.0], [-10.165, 0.0, 0.0], [0.0, 0.0, 51.84]], "symbols": "F F F In In F F F F F F In In F F F F F F In In F F F F F F In In F F F F F F In In F F F F F F In In F F F F F F In In F F F F F F In In F F F F F F In In F F F F F F In In F F F Ga Zn Zn O O O O O O O O Ga Ga Ga Ga Ga Ga O O O O O O O O Zn Zn Ga Ga Zn Zn O O O O O O O O Ga Ga Ga Ga Ga Ga O O O O O O O O Zn Zn Ga Ga Zn Zn O O O O O O O O Ga Ga Ga Ga Ga Ga O O O O O O O O Zn Zn Ga Ga Zn Zn O O O O O O O O Ga Ga Ga Ga Ga Ga O O O O O O O O Zn Zn Ga", "substrate_atoms": 80, "positions_from_the_learned_potential_A": [[-3.43, 5.46, 6.72], [-0.82, 0.68, 7.98], [-1.53, 3.51, 7.89], [-2.54, 5.3, 8.44], [-5.11, 2.41, 8.69], [-4.16, 4.13, 9.17], [-3.38, 1.41, 9.1], [-0.89, 2.15, 10.53], [-1.83, 5.04, 10.41], [-3.43, 2.97, 11.77], [-4.21, 0.09, 11.77], [-5.08, 1.88, 12.37], [-2.54, 4.75, 12.37], [-1.67, 0.8, 12.97], [-0.87, 3.67, 12.97], [-3.35, 4.44, 14.26], [-4.28, 1.56, 14.26], [-0.87, 5.2, 15.56], [-1.67, 2.33, 15.56], [-2.54, 4.12, 16.16], [-5.08, 1.25, 16.16], [-4.21, 3.04, 16.76], [-3.41, 0.17, 16.76], [-0.81, 0.94, 18.05], [-1.74, 3.81, 18.05], [-3.41, 1.71, 19.34], [-4.21, 4.58, 19.34], [-5.09, 0.63, 19.91], [-2.55, 3.5, 19.88], [-1.64, 5.25, 20.56], [-1.03, 2.26, 20.63], [-3.33, 3.28, 21.87], [-4.21, 0.36, 21.88], [-0.6, 3.79, 22.54], [-1.44, 0.9, 23.68], [-2.19, 2.82, 23.47], [-5.15, 0.23, 23.71], [-3.8, 1.95, 24.38], [-3.48, 4.93, 24.49], [-1.22, 4.13, 24.83], [-8.52, 5.46, 6.72], [-5.9, 0.68, 7.98], [-6.62, 3.51, 7.89], [-7.62, 5.3, 8.44], [-0.03, 2.41, 8.69], [-9.24, 4.13, 9.17], [-8.46, 1.41, 9.1], [-5.97, 2.15, 10.53], [-6.92, 5.04, 10.41], [-8.51, 2.97, 11.77], [-9.29, 0.09, 11.77], [-10.17, 1.88, 12.37], [-7.62, 4.75, 12.37], [-6.76, 0.8, 12.97], [-5.95, 3.67, 12.97], [-8.43, 4.44, 14.26], [-9.36, 1.56, 14.26], [-5.95, 5.2, 15.56], [-6.76, 2.33, 15.56], [-7.62, 4.12, 16.16], [-10.17, 1.25, 16.16], [-9.3, 3.04, 16.76], [-8.49, 0.17, 16.76], [-5.89, 0.94, 18.05], [-6.82, 3.81, 18.05], [-8.49, 1.71, 19.34], [-9.3, 4.58, 19.34], [-0.01, 0.61, 19.85], [-7.6, 3.49, 19.93], [-6.7, 5.25, 20.56], [-5.88, 2.46, 20.48], [-8.17, 3.36, 22.01], [-9.28, 0.43, 21.73], [-5.95, 4.06, 23.76], [-6.7, 1.14, 22.63], [-7.47, 2.64, 23.9], [-9.91, 5.42, 23.48], [-9.12, 1.42, 24.29], [-8.57, 4.32, 24.54], [-6.28, 1.33, 25.02], [-0.56, 2.38, 45.12], [-4.0, 2.37, 44.43], [-8.9, 5.25, 44.33], [-4.82, 3.92, 44.04], [-2.11, 2.38, 44.2], [-4.82, 0.83, 44.04], [-9.97, 1.03, 44.19], [-7.17, 5.25, 44.03], [-9.97, 3.72, 44.19], [-7.39, 2.38, 43.92], [-2.21, 5.25, 43.9], [-1.46, 3.86, 42.86], [-8.93, 2.38, 42.85], [-1.46, 0.9, 42.86], [-6.43, 0.94, 43.04], [-3.97, 5.25, 43.04], [-6.43, 3.81, 43.05], [-0.55, 2.38, 41.98], [-5.62, 5.25, 41.9], [-3.01, 0.84, 41.73], [-5.82, 2.38, 41.75], [-3.01, 3.91, 41.73], [-8.14, 3.71, 41.73], [-0.68, 5.25, 41.72], [-8.14, 1.05, 41.73], [-4.03, 2.38, 41.07], [-9.01, 5.25, 41.03], [-7.32, 2.38, 40.51], [-2.31, 5.25, 40.48], [-0.57, 2.38, 39.92], [-5.67, 5.25, 39.98], [-1.53, 3.93, 39.22], [-8.91, 2.38, 39.23], [-1.52, 0.82, 39.22], [-6.61, 1.06, 39.22], [-3.82, 5.25, 39.23], [-6.61, 3.69, 39.22], [-3.99, 2.38, 39.11], [-9.08, 5.25, 39.11], [-8.22, 3.81, 38.06], [-5.68, 2.38, 38.06], [-8.22, 0.94, 38.06], [-3.14, 0.94, 38.06], [-0.6, 5.25, 38.06], [-3.14, 3.82, 38.06], [-7.36, 2.38, 37.02], [-2.28, 5.25, 37.02], [-9.83, 0.82, 36.9], [-2.45, 2.38, 36.89], [-9.83, 3.93, 36.91], [-4.75, 3.69, 36.9], [-7.53, 5.25, 36.89], [-4.75, 1.06, 36.91], [-0.61, 2.38, 36.22], [-5.7, 5.25, 36.22], [-3.98, 2.38, 35.64], [-9.07, 5.25, 35.64], [-7.36, 2.38, 35.05], [-2.27, 5.25, 35.05], [-8.3, 3.93, 34.37], [-5.52, 2.38, 34.38], [-8.3, 0.82, 34.37], [-3.22, 1.06, 34.37], [-0.44, 5.25, 34.38], [-3.22, 3.69, 34.37], [-0.61, 2.38, 34.26], [-5.69, 5.25, 34.26], [-4.83, 3.81, 33.21], [-2.29, 2.38, 33.21], [-4.83, 0.94, 33.21], [-9.91, 0.94, 33.21], [-7.37, 5.25, 33.21], [-9.92, 3.82, 33.21], [-3.97, 2.38, 32.16], [-9.06, 5.25, 32.16], [-6.44, 0.82, 32.05], [-9.23, 2.38, 32.04], [-6.44, 3.93, 32.06], [-1.36, 3.69, 32.05], [-4.14, 5.25, 32.04], [-1.36, 1.06, 32.06], [-7.38, 2.38, 31.3], [-2.32, 5.25, 31.34], [-0.58, 2.37, 30.78], [-5.72, 5.26, 30.76], [-4.03, 2.37, 30.22], [-9.03, 5.25, 30.2], [-4.92, 3.93, 29.56], [-2.19, 2.37, 29.55], [-4.91, 0.82, 29.54], [-10.03, 1.04, 29.53], [-7.23, 5.25, 29.52], [-10.03, 3.71, 29.54], [-7.43, 2.37, 29.38], [-2.34, 5.25, 29.33], [-1.44, 3.77, 28.41], [-9.08, 2.36, 28.24], [-1.44, 0.98, 28.37], [-6.58, 0.95, 28.23], [-4.09, 5.23, 28.41], [-6.59, 3.82, 28.27], [-0.66, 2.39, 27.36], [-5.65, 5.25, 27.33], [-3.06, 0.79, 27.06], [-5.82, 2.4, 27.32], [-3.08, 3.87, 27.18], [-8.18, 3.67, 27.22], [-0.81, 5.28, 27.13], [-8.21, 1.03, 27.22], [-4.11, 2.32, 26.83], [-9.08, 5.22, 26.97], [-2.36, 5.14, 26.1]], "relaxed_positions_A": [[-3.43, 5.46, 6.72], [-0.82, 0.68, 7.98], [-1.53, 3.51, 7.89], [-2.54, 5.3, 8.44], [-5.11, 2.41, 8.69], [-4.16, 4.13, 9.17], [-3.38, 1.41, 9.1], [-0.89, 2.15, 10.53], [-1.83, 5.04, 10.41], [-3.43, 2.97, 11.77], [-4.21, 0.09, 11.77], [-5.08, 1.88, 12.37], [-2.54, 4.75, 12.37], [-1.67, 0.8, 12.97], [-0.87, 3.67, 12.97], [-3.35, 4.44, 14.26], [-4.28, 1.56, 14.26], [-0.87, 5.2, 15.56], [-1.67, 2.33, 15.56], [-2.54, 4.12, 16.16], [-5.08, 1.25, 16.16], [-4.21, 3.04, 16.76], [-3.41, 0.17, 16.76], [-0.81, 0.94, 18.05], [-1.74, 3.81, 18.05], [-3.41, 1.71, 19.34], [-4.21, 4.58, 19.34], [-5.07, 0.63, 19.95], [-2.55, 3.51, 19.94], [-1.72, 5.34, 20.47], [-0.94, 2.37, 20.52], [-3.1, 3.12, 21.94], [-4.44, 0.14, 21.93], [-0.53, 4.07, 22.57], [-0.95, 0.82, 23.63], [-1.74, 2.67, 23.47], [-5.3, -0.39, 23.76], [-3.36, 2.2, 24.6], [-3.4, 5.1, 24.51], [-1.22, 3.98, 24.98], [-8.52, 5.46, 6.72], [-5.9, 0.68, 7.98], [-6.62, 3.51, 7.89], [-7.62, 5.3, 8.44], [-0.03, 2.41, 8.69], [-9.24, 4.13, 9.17], [-8.46, 1.41, 9.1], [-5.97, 2.15, 10.53], [-6.92, 5.04, 10.41], [-8.51, 2.97, 11.77], [-9.29, 0.09, 11.77], [-10.17, 1.88, 12.37], [-7.62, 4.75, 12.37], [-6.76, 0.8, 12.97], [-5.95, 3.67, 12.97], [-8.43, 4.44, 14.26], [-9.36, 1.56, 14.26], [-5.95, 5.2, 15.56], [-6.76, 2.33, 15.56], [-7.62, 4.12, 16.16], [-10.17, 1.25, 16.16], [-9.3, 3.04, 16.76], [-8.49, 0.17, 16.76], [-5.89, 0.94, 18.05], [-6.82, 3.81, 18.05], [-8.49, 1.71, 19.34], [-9.3, 4.58, 19.34], [-0.01, 0.61, 19.87], [-7.63, 3.48, 19.97], [-6.77, 5.32, 20.33], [-5.93, 2.42, 20.59], [-8.3, 3.72, 21.9], [-9.29, 0.86, 21.68], [-6.08, 3.62, 24.45], [-7.06, 0.03, 22.87], [-7.38, 2.39, 25.75], [-9.1, 5.32, 23.23], [-8.69, 1.27, 24.5], [-8.71, 4.18, 24.86], [-5.8, 1.11, 24.97], [-0.51, 2.33, 45.16], [-3.96, 2.32, 44.47], [-8.85, 5.2, 44.37], [-4.77, 3.87, 44.08], [-2.06, 2.33, 44.24], [-4.77, 0.78, 44.08], [-9.92, 0.98, 44.23], [-7.12, 5.2, 44.07], [-9.92, 3.67, 44.23], [-7.34, 2.33, 43.96], [-2.16, 5.2, 43.94], [-1.41, 3.81, 42.9], [-8.88, 2.33, 42.89], [-1.41, 0.84, 42.9], [-6.38, 0.89, 43.08], [-3.92, 5.2, 43.08], [-6.38, 3.76, 43.09], [-0.5, 2.33, 42.02], [-5.57, 5.2, 41.94], [-2.96, 0.79, 41.76], [-5.77, 2.33, 41.79], [-2.96, 3.86, 41.77], [-8.09, 3.65, 41.77], [-0.63, 5.2, 41.76], [-8.09, 1.0, 41.77], [-3.98, 2.33, 41.11], [-8.96, 5.2, 41.07], [-7.27, 2.33, 40.55], [-2.26, 5.2, 40.52], [-0.52, 2.33, 39.96], [-5.62, 5.2, 40.01], [-1.48, 3.88, 39.26], [-8.86, 2.33, 39.27], [-1.47, 0.77, 39.26], [-6.56, 1.01, 39.26], [-3.77, 5.2, 39.27], [-6.56, 3.64, 39.26], [-3.95, 2.33, 39.15], [-9.03, 5.2, 39.15], [-8.17, 3.76, 38.1], [-5.63, 2.33, 38.1], [-8.17, 0.89, 38.1], [-3.09, 0.89, 38.1], [-0.55, 5.2, 38.1], [-3.09, 3.76, 38.1], [-7.31, 2.33, 37.06], [-2.23, 5.2, 37.06], [-9.78, 0.77, 36.94], [-2.4, 2.33, 36.93], [-9.78, 3.88, 36.95], [-4.7, 3.64, 36.94], [-7.48, 5.2, 36.93], [-4.7, 1.01, 36.95], [-0.56, 2.33, 36.26], [-5.65, 5.2, 36.26], [-3.93, 2.33, 35.68], [-9.02, 5.2, 35.68], [-7.31, 2.33, 35.09], [-2.22, 5.2, 35.09], [-8.25, 3.88, 34.41], [-5.47, 2.33, 34.42], [-8.25, 0.77, 34.4], [-3.17, 1.01, 34.41], [-0.39, 5.2, 34.42], [-3.17, 3.64, 34.4], [-0.56, 2.33, 34.3], [-5.64, 5.2, 34.3], [-4.78, 3.76, 33.25], [-2.24, 2.33, 33.25], [-4.78, 0.89, 33.25], [-9.86, 0.89, 33.25], [-7.32, 5.2, 33.25], [-9.87, 3.76, 33.25], [-3.92, 2.33, 32.2], [-9.01, 5.2, 32.2], [-6.39, 0.77, 32.09], [-9.18, 2.33, 32.08], [-6.4, 3.88, 32.1], [-1.31, 3.64, 32.09], [-4.09, 5.2, 32.08], [-1.31, 1.01, 32.1], [-7.34, 2.33, 31.38], [-2.26, 5.2, 31.38], [-0.55, 2.32, 30.83], [-5.64, 5.21, 30.82], [-3.95, 2.32, 30.26], [-9.0, 5.2, 30.26], [-4.87, 3.87, 29.59], [-2.12, 2.31, 29.59], [-4.86, 0.77, 29.55], [-9.97, 0.99, 29.57], [-7.18, 5.2, 29.59], [-9.96, 3.65, 29.58], [-7.35, 2.31, 29.42], [-2.28, 5.2, 29.38], [-1.4, 3.72, 28.43], [-9.06, 2.31, 28.4], [-1.41, 0.92, 28.39], [-6.48, 0.87, 28.36], [-4.01, 5.18, 28.39], [-6.48, 3.77, 28.41], [-0.56, 2.33, 27.41], [-5.64, 5.19, 27.39], [-3.03, 0.71, 27.12], [-5.79, 2.36, 27.24], [-3.06, 3.82, 27.22], [-8.12, 3.64, 27.3], [-0.75, 5.22, 27.2], [-8.12, 1.0, 27.23], [-4.02, 2.26, 26.57], [-9.07, 5.18, 26.77], [-2.29, 5.07, 26.09]], "largest_force_eV_per_A": 0.067}, "notes_on_the_results": {"warnings": ["InF₃'s bare levels, and so the dipole, are those of its partly filled plane, and may be far from a real surface's. So may the line-up, where the crystals hardly bond.", "Alone, the slab of ZnGa₂O₄ carries a field, by which its bare levels were moved 0.18 eV.", "Alone, the slab of ZnGa₂O₄ has states deep in its gap, as a face that isn't fully reconstructed does. Its bare levels, the dipole and the work may therefore be far from a real surface's, and so may the line-up where the crystals hardly bond.", "The joined cell has rearranged, moving an atom of In in InF₃ by 2.1 Å, and another search could end elsewhere.", "The crystals have begun to react or mix, and the values include that. These atoms have lost at least half of their shortest bonds to their own crystal, and are bonded to the other: 1 F of InF₃ (from In to Zn) and 1 F of InF₃ (from In to Ga).", "Alone, the slab of InF₃ has rearranged, moving an atom of F by 1.9 Å, much as in the joined cell. Its bare levels are that slab's, and the work is measured against it.", "The calculated cell of InF₃ differs in shape from its measured one by over 5%, so the fit and the strains may not be the real crystal's."]}, "run_times": ["structure search with the learned potential PET-MAD and D3 (192 atoms): 703 s on 16 vCPUs (AMD EPYC).", "r²SCAN+rVV10 potentials and edges of a bulk crystal in our DFT code, 2 runs (8 to 14 atoms): 4 to 10 s each on 16 vCPUs (AMD EPYC).", "HSE06 band edges of a bulk crystal in our DFT code, 2 runs (8 to 14 atoms): 8 to 18 s each on 16 vCPUs (Intel Xeon).", "r²SCAN+rVV10 relaxation of a slab in our DFT code, 3 runs (80 to 192 atoms): 93 to 1,467 s each on 16 vCPUs (AMD EPYC, Intel Xeon).", "r²SCAN+rVV10 single point of a slab in our DFT code, 3 runs (80 to 192 atoms): 37 to 141 s each on 16 vCPUs (AMD EPYC, Intel Xeon)."]}